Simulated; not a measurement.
{"material": "amorphous B₅₆La₂₆Si₁₈ oxide", "family": "silicate glasses and oxynitrides", "design": {"base": "B", "second": "Si", "second_percent": 18, "third": "La", "third_percent": 26, "fourth": null, "fourth_percent": 0, "nitrogen": 0}, "nominal_atomic_percent": {"B": 21.62, "La": 10.04, "O": 61.39, "Si": 6.95}, "method": "One cell of this glass, which learned potentials quenched from the melt and DFT then relaxed. One cell's values scatter about the glass's. Springs kept the hot anions from pairing. So fast a quench leaves more disorder than a real glass has, and the composition may really crystallise or unmix. VASP then calculated the cells in r²SCAN+rVV10 at one k-point, without spin. A cell counts as relaxed if no force is over 0.15 eV/Å. A learned potential proposes how the ions follow a strain or a field, and directions in which it slides are pinned. That can leave one cell's modulus a fifth too high. The moduli are Voigt's averages, an upper bound. Neighbours are counted within 1.32 times the cation's usual distance to its three nearest anions, and their means are over the cations. The mean bond length averages each kind of bond's median. The formation energy is from the elements' crystals and molecules, whose runs had their own cutoff and k-meshes, with no correction. The electrons' responses are plain r²SCAN's. The spectrum is of independent electrons on a finer mesh, with the empty bands raised by HSE06's shift. Tauc's line is fitted where α is 30,000 to 200,000 per cm, and no gap is given where it ends well below the cells' lowest transitions. The index is at 633 nm, from ε∞ in a finite field, with that spectrum's dispersion.", "check_against_measurements": {"summary": "Against measurements on dense films and bulk glasses of oxides and oxynitrides, this method's mean error, and its root-mean-square error in a change, were: density 1% low and 5% (45 cases); Young's modulus 18% low and 21% (29 cases); index 1% high and 3% (34 cases); dielectric constant κ 3% low and 37% (76 cases); Tauc gap 13% low and 23% (31 cases, and 1 with no value). Over amorphous materials of all sorts, they were 1% high and 2% for 50 bond lengths, and 1% high and 13% for 53 coordination numbers. No formation energy or thermal conductivity was compared.", "properties": {"density": {"bar": "met", "least_change_taken_as_resolved": "12%"}, "Young's modulus": {"bar": "missed, with an error in a change of 21% (23% among films), against a bar of 11% and 64% for predicting no change", "least_change_taken_as_resolved": "26%"}, "refractive index": {"bar": "missed, with an error in a change of 4.1% among films, against a bar of 3.5% and 19% for predicting no change", "least_change_taken_as_resolved": "7%"}, "dielectric constant κ": {"bar": "missed, with an error in a change of 37% (45% among films), against a bar of 15% and 90% for predicting no change", "least_change_taken_as_resolved": "57%"}, "Tauc gap": {"bar": "missed, with an error in a change of 23%, against a bar of 9% and 39% for predicting no change", "least_change_taken_as_resolved": "26%"}, "mean bond length": {"bar": "missed, with an error in a change of 2.7% among films, against a bar of 2% and 22% for predicting no change", "least_change_taken_as_resolved": "4%"}, "mean coordination number": {"bar": "missed, with an error in a change of 13% (15% among films), against a bar of 10% and 69% for predicting no change", "least_change_taken_as_resolved": "17%"}}}, "atoms_in_the_cell": {"B": 22, "La": 10, "O": 62, "Si": 7}, "density_g_per_cm3": 3.431, "youngs_modulus_gpa": 42.052, "mean_coordination": 4.513, "mean_bond_length_angstrom": 1.942, "formation_energy_ev_per_atom": -2.947, "static_dielectric_constant": 7.818, "refractive_index": 1.648, "tauc_gap_ev": 6.548, "bulk_modulus_gpa": 33.494, "shear_modulus_gpa": 16.29, "electronic_dielectric_constant": 2.678, "hse06_gap_between_levels_at_gamma_ev": 6.193, "failures": [], "structure_from_the_learned_potential": {"cubic_cell_side_angstrom": 11.093, "positions_angstrom": {"B": [[9.702, 0.731, 1.248], [4.366, 9.111, 2.375], [1.154, 8.974, 3.491], [3.911, 10.174, 0.097], [10.405, 0.237, 10.001], [6.026, 7.864, 5.404], [1.237, 3.924, 10.77], [8.511, 6.374, 7.606], [9.942, 7.68, 7.534], [8.013, 7.356, 0.841], [6.278, 1.598, 3.031], [1.741, 3.801, 5.746], [3.18, 4.159, 9.533], [5.96, 2.512, 5.131], [5.426, 7.025, 3.297], [6.629, 2.261, 9.532], [9.05, 5.909, 1.454], [0.499, 8.033, 1.288], [2.868, 10.395, 3.837], [4.323, 7.563, 7.282], [4.58, 9.266, 8.887], [5.106, 0.973, 1.552]], "La": [[7.067, 10.783, 10.695], [7.613, 9.386, 3.055], [1.318, 6.161, 8.388], [8.861, 4.051, 9.366], [6.066, 0.101, 6.703], [3.445, 4.197, 3.487], [5.565, 4.433, 7.091], [10.485, 6.833, 4.664], [3.414, 1.276, 9.034], [1.562, 9.497, 6.821]], "O": [[9.338, 5.076, 5.415], [2.038, 2.537, 5.134], [4.059, 9.814, 3.516], [9.236, 0.063, 9.299], [8.696, 7.442, 6.75], [5.404, 8.207, 2.512], [3.024, 7.441, 7.046], [0.447, 10.768, 9.497], [7.254, 9.828, 8.525], [1.752, 10.145, 3.074], [9.708, 6.402, 8.41], [3.004, 5.462, 9.719], [8.686, 10.678, 6.643], [7.531, 2.255, 2.986], [9.449, 3.207, 7.395], [0.066, 7.529, 6.816], [0.262, 4.374, 9.98], [1.864, 0.844, 7.284], [2.363, 3.226, 10.277], [7.583, 2.015, 10.486], [0.003, 10.703, 5.603], [4.849, 7.993, 8.497], [4.585, 6.048, 3.052], [8.826, 10.798, 1.348], [8.659, 7.065, 2.153], [0.587, 6.731, 0.878], [10.431, 0.945, 0.07], [6.565, 3.505, 9.017], [2.842, 0.019, 4.993], [8.346, 6.088, 0.256], [7.454, 8.475, 0.56], [4.105, 10.181, 7.984], [2.647, 10.448, 10.567], [6.288, 9.174, 5.376], [5.853, 1.196, 9.06], [0.281, 8.293, 2.622], [1.408, 8.396, 4.656], [8.732, 0.289, 4.215], [9.976, 5.016, 1.795], [0.478, 4.06, 6.191], [0.559, 9.08, 0.441], [5.855, 1.321, 4.367], [4.161, 1.625, 6.605], [9.908, 8.905, 8.264], [3.896, 3.571, 8.558], [6.165, 0.271, 2.159], [9.314, 8.994, 4.56], [6.418, 7.081, 4.277], [1.094, 5.453, 3.269], [4.423, 0.5, 0.489], [5.301, 3.645, 4.764], [9.729, 2.626, 4.708], [6.685, 2.451, 6.268], [1.575, 8.419, 9.147], [5.112, 2.186, 2.194], [1.323, 4.157, 1.047], [7.532, 5.534, 7.847], [5.286, 7.14, 6.332], [9.958, 1.626, 2.263], [4.862, 9.652, 10.204], [3.775, 9.318, 1.207], [2.725, 4.702, 5.742]], "Si": [[9.93, 3.693, 5.951], [1.326, 9.571, 10.201], [8.985, 1.785, 3.562], [2.707, 1.313, 6.001], [8.786, 10.04, 8.139], [9.598, 10.429, 5.279], [0.518, 5.345, 1.799]]}}, "structure_relaxed_by_dft": {"cubic_cell_side_angstrom": 11.086, "positions_angstrom": {"B": [[9.735, 0.745, 1.241], [4.372, 9.083, 2.371], [1.131, 8.975, 3.462], [3.906, 10.135, 0.098], [10.433, 0.219, 9.993], [6.104, 7.898, 5.416], [1.185, 3.882, 10.747], [8.5, 6.364, 7.564], [9.933, 7.669, 7.517], [8.01, 7.359, 0.833], [6.273, 1.605, 3.03], [1.727, 3.806, 5.822], [3.137, 4.123, 9.509], [5.954, 2.53, 5.138], [5.475, 7.035, 3.35], [6.623, 2.293, 9.533], [9.025, 5.903, 1.481], [0.471, 7.987, 1.275], [2.843, 10.415, 3.795], [4.351, 7.584, 7.262], [4.596, 9.267, 8.874], [5.07, 0.957, 1.576]], "La": [[7.079, 10.809, 10.69], [7.632, 9.411, 3.041], [1.358, 6.082, 8.196], [8.852, 4.071, 9.362], [6.093, 0.134, 6.715], [3.421, 4.253, 3.546], [5.527, 4.441, 7.119], [10.414, 6.845, 4.635], [3.408, 1.238, 9.044], [1.58, 9.487, 6.798]], "O": [[9.327, 5.08, 5.46], [2.062, 2.583, 5.157], [4.037, 9.827, 3.48], [9.25, 0.056, 9.306], [8.676, 7.448, 6.726], [5.43, 8.209, 2.562], [3.061, 7.447, 6.973], [0.466, 10.721, 9.472], [7.247, 9.84, 8.525], [1.725, 10.146, 3.038], [9.713, 6.384, 8.362], [2.954, 5.436, 9.646], [8.701, 10.69, 6.648], [7.529, 2.266, 2.953], [9.409, 3.159, 7.407], [0.052, 7.542, 6.766], [0.217, 4.327, 9.942], [1.875, 0.843, 7.274], [2.326, 3.201, 10.263], [7.61, 2.044, 10.462], [0.02, 10.712, 5.585], [4.831, 7.98, 8.508], [4.604, 6.069, 3.155], [8.841, 10.816, 1.343], [8.64, 7.068, 2.168], [0.547, 6.67, 0.912], [10.481, 0.93, 0.069], [6.532, 3.545, 9.04], [2.82, 0.065, 4.938], [8.345, 6.083, 0.262], [7.471, 8.486, 0.547], [4.123, 10.167, 7.946], [2.642, 10.364, 10.551], [6.333, 9.217, 5.361], [5.841, 1.222, 9.077], [0.251, 8.283, 2.603], [1.396, 8.393, 4.627], [8.737, 0.315, 4.209], [9.921, 4.991, 1.86], [0.452, 4.035, 6.25], [0.539, 9.002, 0.392], [5.884, 1.333, 4.375], [4.176, 1.624, 6.592], [9.888, 8.884, 8.265], [3.888, 3.516, 8.57], [6.165, 0.27, 2.151], [9.308, 9.012, 4.556], [6.506, 7.101, 4.296], [1.079, 5.397, 3.293], [4.366, 0.474, 0.531], [5.266, 3.652, 4.776], [9.72, 2.652, 4.695], [6.689, 2.493, 6.273], [1.564, 8.361, 9.077], [5.076, 2.173, 2.219], [1.252, 4.102, 1.039], [7.517, 5.532, 7.822], [5.346, 7.184, 6.335], [9.978, 1.651, 2.257], [4.884, 9.696, 10.176], [3.818, 9.231, 1.176], [2.692, 4.732, 5.915]], "Si": [[9.899, 3.676, 5.975], [1.324, 9.496, 10.156], [8.985, 1.811, 3.543], [2.718, 1.32, 5.99], [8.786, 10.038, 8.14], [9.601, 10.449, 5.273], [0.48, 5.285, 1.825]]}}, "run_times": ["melt and quench on the learned potential PET-MAD-S 1.6 (with VASP's single points, to correct its pressure), 6 runs (101 atoms): 3,944 to 6,365 s each on 4 vCPUs (AMD EPYC, Intel Xeon).", "r²SCAN+rVV10 relaxation in VASP, 6 runs (101 atoms): 315 to 1,045 s each on 16 vCPUs (AMD EPYC, Intel Xeon).", "r²SCAN response to a field in VASP, 4 runs (101 atoms): 1,094 to 2,344 s each on 16 vCPUs (AMD EPYC, Intel Xeon).", "r²SCAN+rVV10 force constants in VASP, 4 runs (101 atoms): 788 to 1,355 s each on 16 vCPUs (AMD EPYC, Intel Xeon).", "r²SCAN+rVV10 elastic constants in VASP, 6 runs (101 atoms): 1,079 to 1,410 s each on 16 vCPUs (AMD EPYC, Intel Xeon).", "HSE06 levels in VASP, 4 runs (101 atoms): 135 to 265 s each on 16 vCPUs (AMD EPYC, Intel Xeon).", "r²SCAN optical spectrum in VASP, 4 runs (101 atoms): 467 to 1,040 s each on 16 vCPUs (AMD EPYC, Intel Xeon).", "r²SCAN response to a field in VASP (again, by damped steps, as the Born charges had missed their sum rule) (101 atoms): 2,265 s on 16 vCPUs (AMD EPYC)."]}